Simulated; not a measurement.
{"formula": "WMo2S6", "space_group": "P-6m2", "property": "band gap", "method": {"name": "HSE06, without phonons or spin–orbit coupling, but for the values that name the coupling", "program": "dft", "known_error": "In our tests on 150 semiconductors to which it gave 1 to 4 eV, HSE06 missed the measured gap by 0.3 eV on average, and was up to about 1 eV too narrow in ionic ones."}, "notes": ["The change that spin–orbit coupling makes to the gap is from HSE06 made self-consistent with it."], "structure": {"cell": {"a": 3.171, "c": 19.269}, "sites": [["W", "1a", 0, 0, 0], ["Mo", "2h", "1/3", "2/3", 0.3234], ["S", "2g", 0, 0, 0.2427], ["S", "2g", 0, 0, 0.4042], ["S", "2h", "1/3", "2/3", 0.0811]], "relaxed_in": "r²SCAN+rVV10", "starting_structure": "a calculated one from the Alexandria database"}, "values": {"band_gap_eV": 1.43, "gap_type": "indirect", "valence_top_at": "A", "conduction_bottom_at": "K", "least_direct_gap_eV": 1.92, "least_direct_gap_at": "H", "band_gap_with_spin_orbit_eV": 1.4, "least_direct_gap_with_spin_orbit_eV": 1.66}, "ground_state": {"method": "r²SCAN+rVV10", "program": "dft", "energy_above_hull_meV_per_atom": 8, "band_gap_eV": 1.05, "band_gap_with_spin_orbit_eV": 1.04, "magnetic_order": "none"}, "run_times": {"this_property": ["HSE06 single point with band energies, 2 runs (9 atoms): 9 s (27 k-points, bands at 2 k-points) and 40 s (162 k-points, bands at 1 k-point) on 16 vCPUs (AMD EPYC).", "HSE06+SOC single point with band energies (9 atoms, 27 k-points, bands at 2 k-points): 68 s on 16 vCPUs (AMD EPYC).", "Together these used 31 vCPU-minutes."]}}